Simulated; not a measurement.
{"formula": "TaNi3", "space_group": "P2_1/m", "property": "relaxed structure and ground state", "method": {"name": "LAK", "program": "VASP 6.6.1", "in_general": "The crystal is relaxed with density functional theory in VASP, a plane-wave PAW code, using LAK, a meta-GGA functional, with spin. DFT starts from a learned potential's guess (PET-MAD or PET-OMat) where that lies near the starting structure, and from the starting structure too where the guess goes far. A few collinear magnetic orders are tried wherever a moment survives, and the relaxation keeps the starting symmetry unless such an order lowers it. All this is at 0 K, for perfectly ordered crystals, without zero-point energy, spin–orbit coupling, a Hubbard U or long-range dispersion forces. VASP gives the energies, forces and stresses, and our own optimiser moves the atoms and the cell, with the stress corrected for the finite cutoff."}, "values": {"volume_Å3_per_atom": 12.55, "density_g_per_cm3": 11.81, "formation_energy_eV_per_atom": -0.23, "band_gap_eV": 0.0, "magnetic_order": "none"}, "structure": {"cell": {"a": 4.568, "b": 5.155, "c": 8.68, "beta": 100.86}, "sites": [["Ta", "2e", 0.1112, 0.25, 0.3783], ["Ta", "2e", 0.2889, 0.25, 0.8721], ["Ni", "2e", 0.7015, 0.25, 0.1256], ["Ni", "2e", 0.8664, 0.25, 0.6246], ["Ni", "4f", 0.2066, 0.0026, 0.1238], ["Ni", "4f", 0.3862, 0.5038, 0.6263]], "relaxed_in": "LAK", "starting_structure": "a calculated one from the Materials Project", "before_relaxation": {"space_group": "P2_1/m", "cell": {"a": 4.5, "b": 5.078, "c": 8.564, "beta": 100.88}, "sites": [["Ta", "2e", 0.1125, 0.25, 0.3782], ["Ta", "2e", 0.2895, 0.25, 0.8725], ["Ni", "2e", 0.7021, 0.25, 0.1266], ["Ni", "2e", 0.8658, 0.25, 0.6238], ["Ni", "4f", 0.2058, 0.0013, 0.1232], ["Ni", "4f", 0.3859, 0.5026, 0.6267]]}}, "notes_on_the_results": {"notes": ["Relaxed TaNi₃: space group P2_1/m, 16 atoms in the primitive cell, 12.55 Å³ per atom, 11.81 g/cm³", "Neighbours: Ta1 has 12 Ni at 2.58 to 2.66 Å [anticuboctahedron]. Ta2 has 12 Ni at 2.58 to 2.64 Å [cuboctahedron]. Ni1 has 4 Ta (2 at 2.58, 1 at 2.60 and 1 at 2.61 Å) and 8 Ni at 2.59 to 2.64 Å [cuboctahedron]. Ni2 has 8 Ni at 2.56 to 2.71 Å and 4 Ta (2 at 2.58, 1 at 2.59 and 1 at 2.60 Å) [anticuboctahedron]. Ni3 has 8 Ni at 2.55 to 2.64 Å and 4 Ta (2 at 2.62, 1 at 2.64 and 1 at 2.66 Å) [cuboctahedron]. Ni4 has 8 Ni at 2.54 to 2.71 Å and 4 Ta (1 at 2.60, 1 at 2.61 and 2 at 2.63 Å) [anticuboctahedron]. The shortest Ta–Ta distance is 3.60 Å.", "Formation energy: −0.230 eV per atom, from bcc Ta (space group Im-3m) and ferromagnetic fcc Ni (space group Fm-3m).", "Magnetism: no moments. No lower state came from starting with parallel spins.", "Band gap (LAK): none, so it is a metal. The density of states at the Fermi level, averaged over about 0.1 eV, is 0.41 per eV per atom."]}, "run_times": {"this_calculation": ["VASP, LAK single point (16 atoms, 24 k-points, spin-polarised, light settings): 78 min on 4 vCPUs (AMD EPYC).", "VASP, LAK single point, 3 runs (16 atoms): from 7.7 min (108 k-points, light settings) to 78 min (108 k-points, spin-polarised, light settings) on 16 vCPUs, summing to 2.1 h.", "The learned potential PET-OMat, finite-difference Hessian to precondition DFT's relaxation (16 atoms): 11 s on 4 vCPUs (AMD EPYC).", "VASP, LAK relaxation (16 atoms, 108 k-points, 7 steps): 58 min on 16 vCPUs (AMD EPYC).", "VASP, LAK single point with band energies (16 atoms, 224 k-points, bands at 189 k-points): 82 min on 16 vCPUs (AMD EPYC).", "Together these used 76 vCPU-hours."]}}